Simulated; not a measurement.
{"formula": "MgAuSn", "space_group": "F-43m", "property": "surface energy and work function", "of": {"face": "(1 1 1)", "terminations": ["Sn, with Au at 0.93 Å beneath it as cut", "Mg, with Au at 0.93 Å beneath it as cut"]}, "method": {"name": "r²SCAN on a slab", "program": "dft", "known_error": "In our r²SCAN tests, work functions were 0.2 eV too low on average and up to 0.7 (37 faces of 16 crystals), and five elements' mean surface energies within 21% of measurement; compounds' are untested."}, "notes": ["The surface stress is rough: in our test on one face of a metal, it went from 0.8 to 1.9 N/m with the mesh and the thickness.", "The cut breaks 16.7 Mg–Sn (3.22 Å), 5.6 Au–Sn (2.79 Å) and 5.6 Mg–Au (2.79 Å) bonds per nm², for the two new faces together.", "The slab's two sides differ, so its energy and stress are their means, and any pair of numbers is in the order of the terminations.", "The slab is bare and stoichiometric. A learned potential (PET-OMat) chose its cut and starting positions, from which r²SCAN relaxed it, with its middle held. A reconstruction may have been missed, and no other thickness was tried.", "The values leave out spin–orbit coupling."], "values": {"mean_surface_energy_J_per_m2": 0.85, "work_function_eV": [4.39, 3.06], "mean_tensile_surface_stress_averaged_over_directions_N_per_m": -0.7, "outer_atoms_move_out_from_slab_middle_A": [{"Sn": -0.11}, {"Mg": -0.35}]}, "structure": {"cell": {"a": 6.439}, "sites": [["Mg", "4a", 0, 0, 0], ["Au", "4c", 0.25, 0.25, 0.25], ["Sn", "4b", 0.5, 0.5, 0.5]], "relaxed_in": "r²SCAN", "starting_structure": "a measured one from the Crystallography Open Database", "slab": {"atoms": 12, "thickness_A": 14.9, "surface_cell": {"a": 4.55, "b": 4.55, "gamma": 120.0}}}, "ground_state": {"method": "r²SCAN", "program": "dft", "energy_above_hull_meV_per_atom": 0, "magnetic_order": "none"}, "run_times": {"this_property": ["The learned potential PET-OMat, first guess at the structure, which DFT may not use (3 atoms): 10 s on 4 vCPUs (Intel Xeon).", "The learned potential PET-OMat, screening and relaxations of candidate slabs, 3 runs (at most 112 atoms): from 33 s (1 face) to 78 s (8 faces) on 16 vCPUs, summing to 2.8 min.", "r²SCAN relaxation in a fixed cell, 4 runs (cell with vacuum, 4 steps): from 10 s (12 atoms, 64 k-points) to 52 s (30 atoms, 36 k-points) on 16 vCPUs (AMD EPYC), summing to 2.3 min.", "r²SCAN single point, 5 runs: from 32 s (12 atoms, 144 k-points, cell with vacuum) to 76 s (3 atoms, 3,132 k-points) on 4 vCPUs (AMD EPYC), summing to 4.4 min.", "r²SCAN single point, 3 runs (cell with vacuum): from 25 s (15 atoms, 144 k-points) to 67 s (21 atoms, 108 k-points) on 16 vCPUs (AMD EPYC), summing to 2.3 min.", "Together these used 2.3 vCPU-hours.", "These runs were for 4 cuts of its faces together."]}}